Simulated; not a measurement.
{"formula": "Ba2Pt7Zn12", "space_group": "P-6", "property": "electric field gradients and quadrupole couplings", "method": {"name": "r²SCAN", "program": "dft", "known_error": "These runs use's own PAW data, which differ from the ground state's."}, "notes": ["The gradients are for atoms at rest. Vzz is the tensor's principal value of largest size. A coupling is the size of eQVzz/h, for the isotope's tabulated quadrupole moment Q (Stone, IAEA, INDC(NDS)-0833, 2021). A site's number counts its element's sites in the structure's order.", "Spin–orbit coupling is left out, which can move the gradients at and beside Pt. In our tests it moved some heavy elements' by next to nothing, and Bi's in Bi₂Se₃ by over half."], "caution": "Some of these results are doubtful; see the notes after them.", "values": {"sites": {"Ba1": {"Vzz_1e21_V_per_m2": null}, "Ba2": {"Vzz_1e21_V_per_m2": 0.48, "asymmetry": 0.0, "isotope": "137Ba", "quadrupole_coupling_size_MHz": 2.73, "highest_NQR_line_MHz": 1.36}, "Pt1": {"Vzz_1e21_V_per_m2": 12.1, "asymmetry": 0.0, "Vzz_axis": "along c"}, "Pt2": {"Vzz_1e21_V_per_m2": -17.7, "asymmetry": 0.1, "Vzz_axis": "at right angles to c"}, "Pt3": {"Vzz_1e21_V_per_m2": 11.7, "asymmetry": 0.45, "Vzz_axis": "at right angles to c"}, "Zn1": {"Vzz_1e21_V_per_m2": -6.11, "asymmetry": 0.87, "isotope": "67Zn", "quadrupole_coupling_size_MHz": 18.0, "highest_NQR_line_MHz": 4.87}, "Zn2": {"Vzz_1e21_V_per_m2": -4.79, "asymmetry": 0.47, "isotope": "67Zn", "quadrupole_coupling_size_MHz": 14.1, "highest_NQR_line_MHz": 4.08}, "Zn3": {"Vzz_1e21_V_per_m2": -0.45, "asymmetry": 0.2, "isotope": "67Zn", "quadrupole_coupling_size_MHz": 1.32, "highest_NQR_line_MHz": 0.393}, "Zn4": {"Vzz_1e21_V_per_m2": 4.81, "asymmetry": 0.69, "isotope": "67Zn", "quadrupole_coupling_size_MHz": 14.2, "highest_NQR_line_MHz": 3.95}}}, "structure": {"cell": {"a": 10.023, "c": 4.231}, "sites": [["Ba", "1a", 0, 0, 0], ["Ba", "1d", "1/3", "2/3", 0.5], ["Pt", "1e", "2/3", "1/3", 0], ["Pt", "3j", 0.0156, 0.4451, 0], ["Pt", "3k", 0.2595, 0.2527, 0.5], ["Zn", "3j", 0.1502, 0.7613, 0], ["Zn", "3j", 0.384, 0.2232, 0], ["Zn", "3k", 0.0136, 0.2846, 0.5], ["Zn", "3k", 0.5615, 0.4186, 0.5]], "relaxed_in": "r²SCAN", "starting_structure": "a calculated one from the Alexandria database"}, "ground_state": {"method": "r²SCAN", "program": "dft", "energy_above_hull_meV_per_atom": 34, "magnetic_order": "none"}, "notes_on_the_results": {"notes": ["In 10²¹ V/m², Vzz comes out as −0.44 (asymmetry 0.00) at Ba1. That isn't given as a value, since it changes much with the k-points.", "At Pt1, a coarser mesh of k-points changes the gradient by 6%.", "At Pt3, a coarser mesh of k-points changes the gradient by 6%.", "By Löwdin's projections in the DFT code, Pt1's d orbitals hold 9.39 electrons, and dxy + dx²−y² − (dxz + dyz)/2 − dz² is +0.01, with z along the axis of Vzz; Pt2's d orbitals hold 9.35 electrons, and dxy + dx²−y² − (dxz + dyz)/2 − dz² is +0.02, with z along the axis of Vzz; Pt3's d orbitals hold 9.38 electrons, and dxy + dx²−y² − (dxz + dyz)/2 − dz² is −0.04, with z along the axis of Vzz. These counts move charge from anions to cations, so they compare only between sites with like neighbours, and to about 0.03 electron. A positive imbalance makes Vzz more positive, but uneven p orbitals, which aren't counted, often outweigh it.", "The gradient at Pt1, Pt2 and Pt3 is what is left of large parts that cancel.", "At Ba2, Zn1, Zn2, Zn3 and Zn4, a coarser mesh of k-points may change the gradient by up to a quarter, or by 0.04 × 10²¹ V/m² where it is small.", "We haven't compared a gradient at Pt1, Pt2 and Pt3 with measurement, so the known error doesn't cover it.", "Where the asymmetry is near 1, Vzz's sign and axis say little."]}, "run_times": {"this_property": ["r²SCAN single point with electric field gradients (21 atoms, 735 k-points): 3.8 min on 4 vCPUs (Intel Xeon).", "r²SCAN single point with electric field gradients on a coarser k-mesh as a check (21 atoms, 300 k-points): 74 s on 4 vCPUs (Intel Xeon).", "r²SCAN single point (21 atoms, 300 k-points): 22 s on 16 vCPUs (AMD EPYC).", "Together these used 26 vCPU-minutes."]}}